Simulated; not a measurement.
{"formula": "Ba2Pd2Pt", "space_group": "Immm", "property": "optical response and colour of a metal", "method": {"name": "r²SCAN", "program": "dft", "known_error": "In our tests on 21 metals, its reflectance near 633 nm missed the measured one by 4 percentage points in the median, but by 19 to 28 in copper, TiN and AuAl₂, and in an earlier test by 38 in VN."}, "notes": ["The spectrum is that of independent particles, without local fields or spin–orbit coupling. The free electrons' damping isn't calculated, but taken as 0.1 eV. The transitions between bands are smeared by 0.1 eV, and their lifetimes, which would smooth peaks and dips, are left out.", "A reflectance is a flat surface's at normal incidence, and the colour is that of its mirror reflection in daylight. They and ε are means over polarisations. The film is free-standing and has that mean ε, and the sunlight is AM1.5G. The sphere is far smaller than the wavelength, and a value for a range is a mean over photon energy. The dip is the lowest clear local minimum from 390 to 750 nm, and its place is only rough.", "The lowest plasmon is taken as the first energy at which ε₁ rises through zero with an ε₂ under 2, or under 5 if that zero is sharp. The strongest peak of energy loss can lie far higher. Over 8 eV ε₁ often grazes zero, so the plasmon can be many eV wide, and another zero could have counted. Its energy hasn't been tested against measurement."], "values": {"unscreened_plasma_energy_of_free_electrons_eV": 1.71, "least_unscreened_plasma_energy_over_polarisations_eV": 1.43, "polarisation_of_plasmon_and_onset": "along a", "lowest_plasmon_eV": 22.81, "interband_onset_eV": null, "reflectance_percent": {"450 nm": 46, "550 nm": 43, "633 nm": 44, "650 nm": 44}, "permittivity_at_633_nm": {"ε1": 4.4, "ε2": 12}, "dip_in_reflectance": {"wavelength_nm": 570, "reflectance_percent": 42}, "interband_ε2": {"0.5 eV": 42, "0.75 eV": 30, "1 eV": 24, "1.25 eV": 18, "1.5 eV": 14, "2 eV": 12, "3 eV": 12, "5 eV": 5.7}, "colour_CIELAB": {"L*": 72, "a*": 1, "b*": -3, "C*": 3}, "sunlight_absorbed_by_an_opaque_piece_percent": 52, "daylight_through_a_10_nm_film_percent": 34, "width_of_hyperbolic_range_eV": 0.0, "absorption_of_a_small_sphere_in_water_um2_per_um3": {"400 to 700 nm": 14, "700 to 1350 nm": 5.6}, "mean_interband_ε2_from_800_to_2500_nm": 25}, "structure": {"cell": {"a": 4.8, "b": 5.597, "c": 9.392}, "sites": [["Ba", "4i", 0, 0, 0.3047], ["Pd", "4g", 0, 0.2491, 0], ["Pt", "2b", 0, 0.5, 0.5]], "relaxed_in": "r²SCAN", "starting_structure": "a calculated one from the Alexandria database"}, "ground_state": {"method": "r²SCAN", "program": "dft", "energy_above_hull_meV_per_atom": 68, "magnetic_order": "none"}, "notes_on_the_results": {"notes": ["The free electrons' plasma energy is 1.71 eV (2.1 along a, 1.6 along b and 1.4 along c). The plasmon is given for light polarised along a, where the crystal conducts best. That polarisation's ε₁ first rises through zero at 0.14 eV, but with an ε₂ of 215 that is too damped to count as a plasmon. The lowest zero that is sharp, or has little loss, is the plasmon at 22.81 eV.", "For light polarised along a, the ε₂ of the transitions between bands is already over 1 at 0.3 eV, the lowest energy that is looked at, so no onset is given. A clear window, in which it stays under 1 just above the plasmon, is looked for only where the plasmon lies under 5 eV.", "At 633 nm, by axis, ε is 2.0 + 14i along a, −0.42 + 16i along b and 12 + 7.1i along c. Depending on the polarisation, it reflects 46% along a, 51% along b and 35% along c, a contrast of 16 points.", "The absorption of a small sphere of it in water has no strong, clear peak between 0.5 and 5 eV, but rises to 91 μm² per μm³ by 5 eV. The sphere's plasmon needs ε₁ near −3.5 and a small ε₂.", "From 2.30 eV to 4.43 eV, ε₁ is negative for one polarisation and positive for another, and that is the widest of several such stretches. But to count as hyperbolic it has to be larger in size than ε₂ in both, and no such range is 0.05 eV wide. Within that stretch it comes nearest at 3.44 eV, where ε is −3.8 + 8.3i along a, −0.51 + 11i along b and 7.3 + 14i along c."]}, "run_times": {"this_property": ["r²SCAN single point with independent-particle optics (5 atoms, 576 k-points, 288-point k-mesh for the optics, 99 bands, k·p interpolation between the k-points): 78 s on 4 vCPUs (AMD EPYC)."]}}